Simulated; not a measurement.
{"formula": "Mg3Al2Si3O12", "space_group": "Ia-3d", "property": "point defect", "of": {"defect": "Be on Al's site"}, "method": {"name": "HSE06 supercell at one k-point, with the atoms held where r²SCAN left them after a search in PBEsol, and corrected for its size", "program": "VASP 6.6.1, with our DFT code for the band gap and the permittivities, and pydefect 0.10.1 for the correction", "known_error": "Only two deep acceptors' levels were checked, which were 0.06 and 0.13 eV deeper than measured; it binds localised holes less deeply than our study in r²SCAN, by up to 2 eV in the widest gaps."}, "notes": ["Charges from +1 to −1 were calculated, in a supercell of 80 atoms whose images lie 9.9 Å apart. There, at one mean-value k-point, away from Γ, VASP relaxed eight defect structures with PBEsol, and then, with r²SCAN, the best at each charge that the defect held. A relaxation stops, often at its first step in the second functional, once it is predicted to gain under 4 meV more in the first or 8 meV in the second, and that gain is counted. One that runs out of steps may have up to 50 meV left. The size correction (after Kumagai and Oba) uses a static permittivity of 13.1.", "Only the nearest neighbours are listed, so longer bonds may be left out.", "The remaining notes are on the crystal's structure and ground state.", "The gap in r²SCAN is typically 20 to 30% too narrow, by our tests."], "caution": "Some of these results are doubtful; see the notes after them.", "values": {"host_band_gap_eV": 7.05, "stable_charges": [0, -1], "further_charges_may_be_stable": true, "transition_levels": [{"charges": "0/-1", "above_valence_band_eV": 0.86, "below_conduction_band_eV": 6.19}]}, "structure": {"cell": {"a": 11.449}, "sites": [["Mg", "24c", 0.125, 0, 0.25], ["Al", "16a", 0, 0, 0], ["Si", "24d", 0.375, 0, 0.25], ["O", "96h", 0.033, 0.5506, 0.3467]], "relaxed_in": "r²SCAN", "starting_structure": "a measured one from the Crystallography Open Database"}, "ground_state": {"method": "r²SCAN", "program": "our DFT code", "energy_above_hull_meV_per_atom": 17, "magnetic_order": "none"}, "notes_on_the_results": {"notes": ["VASP then ran HSE06 on two of the defect's structures and on the perfect cell, with the atoms held. Those are the states that were stable in r²SCAN or might become so, and the hybrid hasn't tested any other charge. The valence-band top is the perfect cell's highest level, moved by r²SCAN's step from its k-point to the true top, and the gap of 7.1 eV is HSE06's by our DFT code.", "As the Fermi level rises through the gap, the defect's charge goes from 0 to −1. (0/−1) lies 0.86 eV above the valence-band top and 6.19 eV below the conduction-band bottom. No positive state was found to be stable in the gap (but no starting structure put a second hole into the first one's distortion).", "Counting from the valence-band top, the study from r²SCAN's energies, in the same gap, has (0/−1) at 1.69 eV. That study's energy at a charge of 0 isn't plain r²SCAN's, whose self-interaction tends to spread a carrier. The trapped hole's energy is taken from its orbital, as calculated in the same structure without that carrier.", "At a charge of −1, it has 6 O at 1.85 to 1.88 Å, where Al had 6 O at 1.89 Å. At a charge of 0, with one unpaired electron and 63% of the atoms' spin on one O, it has 5 O at 1.66 to 1.89 Å, where Al had 6 O at 1.89 Å (of which 1 O is now 2.30 Å away), and lies 0.3 Å off the site.", "With self-interaction taken out, the study in r²SCAN traps a hole 1.69 eV from the valence-band top, at a charge of 0. Methods can differ by half an eV or more on such a carrier, even on one structure.", "HSE06 often makes so wide a gap too narrow, by a few tenths of an eV or, in the widest, by over 2 eV, so levels may lie further from one edge or both than is given, and one just inside the true gap may be missed."]}, "run_times": {"this_property": ["Our DFT code, r²SCAN single point (80 atoms, 3×3×3 k-mesh): 8 s on 16 vCPUs (AMD EPYC).", "Our DFT code, HSE06 single point (80 atoms, 2×2×2 k-mesh): 2.9 min on 16 vCPUs (AMD EPYC).", "Our DFT code, r²SCAN single point with band energies (80 atoms, 3×3×3 k-mesh, bands at 4 k-points): 12 s on 16 vCPUs (AMD EPYC).", "Our DFT code, r²SCAN DFPT Γ-point phonons, permittivity and Born charges with their ground state (80 atoms, 3×3×3 k-mesh, further k-points of its own for the field's response): 2.5 min on 16 vCPUs (AMD EPYC).", "pydefect, finite-size charge corrections, 13 runs: 2 to 3 s each on 4 vCPUs (AMD EPYC), summing to 30 s.", "Its runs, timed or not, include those on the perfect crystal, and the semilocal search for the defect's structures."]}}